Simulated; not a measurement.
{"series": "Capture at the levels of Ru_Ge in rutile GeO₂", "what_changes": "the charge", "about": "These values are gathered from the members' own records, and the series may have further members that aren't given here. A pair of members is compared in the methods that have both. The methods disagree on it if two put it in opposite orders, each by more than any stated margin, and it's otherwise too close to tell if one is within that margin. Signs are counted likewise. A percentage is null where the mean size is within the margin. Agreement between methods doesn't show that they're right.", "quantities": [{"quantity": "the level above the valence band, in eV", "methods_and_checks": ["DFT, in supercells of 120 to 224 sites, with the screened hybrid HSE06, r²SCAN with 1/ε∞ of exact exchange (DD-r²SCAN), the middle-range hybrid HISS and plain r²SCAN. Each has its own band edges and its own curves, along the line between the two charges' minima. A small v is a vacancy. HSE06's levels passed their lab check, missing 55 measured ones, mostly in Si, Ge and GaN, by 0.13 eV on average (10% of the gap), while HISS's and r²SCAN's failed it. HSE06's differences within a host missed by 0.14 eV, nearly their own mean size, its only three in oxides were about 0.4 eV too shallow, and no gate oxide or silicon nitride was checked."], "members": [{"member": "(+1/0)", "HSE06": 0.89, "DD-r²SCAN": 1.46, "HISS": 1.24, "r²SCAN": 0.33}, {"member": "(0/-1)", "HSE06": 2.91, "DD-r²SCAN": 3.46, "HISS": 3.32, "r²SCAN": 2.27}], "agreement": {"margin": 0.03, "all methods": {"on_each_member's_sign": {"agree": 2, "disagree": 0}, "on_each_pair's_order": {"disagree": 0}}, "DD-r²SCAN against HSE06": {"on_each_member's_sign": {"agree": 2, "disagree": 0}, "on_each_pair's_order": {"disagree": 0}, "mean_difference": 0.56, "mean_absolute_difference_as_percent_of_the_mean_size": 29.5}, "HISS against HSE06": {"on_each_member's_sign": {"agree": 2, "disagree": 0}, "on_each_pair's_order": {"disagree": 0}, "mean_difference": 0.38, "mean_absolute_difference_as_percent_of_the_mean_size": 20.0, "mean_absolute_difference_in_changes_between_members_as_percent_of_their_mean_size": 3.0}, "r²SCAN against HSE06": {"on_each_member's_sign": {"agree": 2, "disagree": 0}, "on_each_pair's_order": {"disagree": 0}, "mean_difference": -0.6, "mean_absolute_difference_as_percent_of_the_mean_size": 31.6, "mean_absolute_difference_in_changes_between_members_as_percent_of_their_mean_size": 4.0}}}, {"quantity": "the mean of the two charges' relaxation energies, in eV", "methods_and_checks": ["DFT, in supercells of 120 to 224 sites, with the screened hybrid HSE06, r²SCAN with 1/ε∞ of exact exchange (DD-r²SCAN), the middle-range hybrid HISS and plain r²SCAN. Each has its own band edges and its own curves, along the line between the two charges' minima. A small v is a vacancy. These missed their lab check: 20 in HSE06, mostly in GaN, were too large by 0.17 eV on average (53% of their mean), as an offset and not a factor, though changes within a host were good to 28%."], "members": [{"member": "(+1/0)", "HSE06": 0.71, "DD-r²SCAN": 0.75, "HISS": 0.78, "r²SCAN": 0.64}, {"member": "(0/-1)", "HSE06": 0.74, "DD-r²SCAN": 0.78, "HISS": 0.82, "r²SCAN": 0.68}], "agreement": {"margin": 0.03, "all methods": {"on_each_member's_sign": {"agree": 2, "disagree": 0}, "on_each_pair's_order": {"agree": 0, "disagree": 0}}, "DD-r²SCAN against HSE06": {"on_each_member's_sign": {"agree": 2, "disagree": 0}, "on_each_pair's_order": {"agree": 0, "disagree": 0}, "mean_difference": 0.04, "mean_absolute_difference_as_percent_of_the_mean_size": 5.5, "mean_absolute_difference_in_changes_between_members_as_percent_of_their_mean_size": 0.0}, "HISS against HSE06": {"on_each_member's_sign": {"agree": 2, "disagree": 0}, "on_each_pair's_order": {"agree": 0, "disagree": 0}, "mean_difference": 0.075, "mean_absolute_difference_as_percent_of_the_mean_size": 10.3, "mean_absolute_difference_in_changes_between_members_as_percent_of_their_mean_size": 33.3}, "r²SCAN against HSE06": {"on_each_member's_sign": {"agree": 2, "disagree": 0}, "on_each_pair's_order": {"agree": 0, "disagree": 0}, "mean_difference": -0.065, "mean_absolute_difference_as_percent_of_the_mean_size": 9.0, "mean_absolute_difference_in_changes_between_members_as_percent_of_their_mean_size": 33.3}}}, {"quantity": "the classical barrier to capturing an electron, in eV, where the level is in the gap and the curves give one under 2.5", "methods_and_checks": ["DFT, in supercells of 120 to 224 sites, with the screened hybrid HSE06, r²SCAN with 1/ε∞ of exact exchange (DD-r²SCAN), the middle-range hybrid HISS and plain r²SCAN. Each has its own band edges and its own curves, along the line between the two charges' minima. A small v is a vacancy. These missed their lab check: half of 16 in HSE06 were 0.12 to 2.3 eV where the measured activation energy is under 0.09, so a high one doesn't show that the real capture is slow."], "members": [{"member": "(+1/0)"}, {"member": "(0/-1)", "HSE06": 0.01, "r²SCAN": 0.07}]}, {"quantity": "the classical barrier to capturing a hole, in eV, where the level is in the gap and the curves give one under 2.5", "methods_and_checks": ["DFT, in supercells of 120 to 224 sites, with the screened hybrid HSE06, r²SCAN with 1/ε∞ of exact exchange (DD-r²SCAN), the middle-range hybrid HISS and plain r²SCAN. Each has its own band edges and its own curves, along the line between the two charges' minima. A small v is a vacancy. These missed their lab check: half of 16 in HSE06 were 0.12 to 2.3 eV where the measured activation energy is under 0.09, so a high one doesn't show that the real capture is slow."], "members": [{"member": "(+1/0)", "HSE06": 0.01, "HISS": 0.07, "r²SCAN": 0.04}, {"member": "(0/-1)"}]}]}